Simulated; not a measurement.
{"formula": "C16H30NiO6", "space_group": "P-1", "property": "magnetic ground state among collinear orders", "method": {"name": "r²SCAN+rVV10", "program": "dft", "known_error": "On insulators without a U in our tests, it told rightly whether a magnet has a net moment or is an antiferromagnet in 124 of 135, missed measured ordered moments by 0.4 μB on average, and gave an order to 9 of 22 that really have none. Its competing phases and elements may have used any of our builds. Put on one zero, their energies agreed within 0.13 meV per atom in nine of ten, but about one magnetic run in fifty ended in another state."}, "notes": ["The moments are spins alone, and a site's is that within a sphere whose radius is about 0.4 of its atom's shortest bond.", "A label such as O1 counts that element's sites, in the structure's order.", "Without a U, the gap in r²SCAN+rVV10 of a compound with moments on an open d shell can be several times too narrow."], "caution": "Some of these results are doubtful; see the notes after them.", "structure": {"cell": {"a": 5.14, "b": 9.094, "c": 9.364, "alpha": 94.22, "beta": 99.6, "gamma": 98.37}, "sites": [["Ni", "1a", 0, 0, 0], ["H", "2i", 0.0124, 0.461, 0.3721], ["H", "2i", 0.0415, 0.1073, 0.582], ["H", "2i", 0.0891, 0.3027, 0.6295], ["H", "2i", 0.0678, 0.4625, 0.8652], ["H", "2i", 0.1235, 0.8189, 0.2842], ["H", "2i", 0.3033, 0.4023, 0.4567], ["H", "2i", 0.3047, 0.5727, 1.0076], ["H", "2i", 0.317, 0.2694, 0.8796], ["H", "2i", 0.3202, 0.5311, 0.3257], ["H", "2i", 0.3425, 0.5812, 0.8243], ["H", "2i", 0.3156, 0.8718, 0.6391], ["H", "2i", 0.4147, -0.0031, 0.8572], ["H", "2i", 0.3516, 0.6862, 0.5837], ["H", "2i", 0.4819, 0.1902, 0.7494], ["H", "2i", 0.4536, 0.1629, 0.4755], ["C", "2i", 0.0409, 0.6992, 0.8886], ["C", "2i", 0.0616, 0.194, 0.6721], ["C", "2i", 0.1591, 0.3009, 0.2359], ["C", "2i", 0.2016, 0.4297, 0.353], ["C", "2i", 0.196, 0.5704, 0.8971], ["C", "2i", 0.2935, 0.1812, 0.7904], ["C", "2i", 0.3246, 0.1906, 0.2509], ["C", "2i", 0.4582, 0.7994, 0.6169], ["O", "2i", 0.105, 0.7983, 0.9961], ["O", "2i", 0.2466, 0.0392, 0.8455], ["O", "2i", 0.3078, 0.0764, 0.1596]], "relaxed_in": "r²SCAN+rVV10", "starting_structure": "a measured one from the Crystallography Open Database"}, "values": {"magnetic_order": "ferromagnetic", "kind_of_order_is_decided_in_this_method": false, "net_moment_μB_per_formula_unit": 2.0, "magnetisation_T": 0.055, "site_moments_μB": {"Ni": 1.65, "O1": 0.04, "O3": 0.04}, "list_of_orders": [{"order": "spins opposed in all of the Ni–Ni pairs at 5.14 Å, none at 9.09 Å and all at 9.36 Å", "energy_meV_per_magnetic_atom": -0.3}, {"order": "spins opposed in all of the Ni–Ni pairs at 5.14 Å, all at 9.09 Å and all at 9.36 Å", "energy_meV_per_magnetic_atom": -0.3}, {"order": "spins opposed in all of the Ni–Ni pairs at 5.14 Å, none at 9.09 Å and none at 9.36 Å", "energy_meV_per_magnetic_atom": -0.3}, {"order": "spins opposed in all of the Ni–Ni pairs at 5.14 Å, all at 9.09 Å and none at 9.36 Å", "energy_meV_per_magnetic_atom": -0.3}, {"order": "parallel spins", "energy_meV_per_magnetic_atom": 0}]}, "ground_state": {"method": "r²SCAN+rVV10", "program": "dft", "energy_above_hull_meV_per_atom": 115}, "notes_on_the_results": {"notes": ["By their coarse meshes of k-points, the list's energies can be several meV off.", "The lowest orders that were compared lie within 1 meV per magnetic atom of each other, so in this method the crystal would order only below about 10 K, if at all, unless other pairs of spins couple more strongly.", "Its volume ends 6% smaller than in the measured structure from which it began. The calculation leaves out thermal and zero-point expansion.", "The magnetic order is undecided, since the lowest states are too close to rank with confidence. One of them has opposed spins and no net moment, and the values are for another.", "No state is clearly lower than this one, of those found from nine collinear starts. The list's distances and energies, per Ni, are from rougher runs with fewer k-points, on the structure relaxed from parallel spins. With the full k-points, and relaxed only where that promised a gain, the best other state lies 0.3 meV per Ni lower. That is so slight that parallel spins are shown by convention. The list leaves out further states, from 0.0 up.", "Removing the spin costs 1.8 eV with no atom moved, so that wasn't relaxed."]}}